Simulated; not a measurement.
{"formula": "Ba8Cr3N8", "space_group": "C2/m", "property": "relaxed structure and formation energy", "method": {"name": "r²SCAN", "program": "dft", "known_error": "On compounds other than oxides and halides in our tests, it missed measured formation enthalpies by 0.06 eV per atom and volumes by 1.6% on average. Its competing phases and elements may have used any of our builds. Put on one zero, their energies agreed within 0.13 meV per atom in nine of ten, but about one magnetic run in fifty ended in another state."}, "notes": ["A learned potential took the relaxation's first steps, and DFT finished it. No distortion of lower symmetry was looked for, except any that an order of spins or orbitals brings, so the crystal may be unstable against one.", "The hull is built from a list of measured and predicted phases of these elements, in the same method. Most of those were relaxed by a learned potential and then loosely by DFT, which in a few left the potential's cell as it was.", "In our tests the cohesive energies of 22 transition metals missed by 0.4 eV per atom on average, and a compound carries its elements' errors in proportion.", "A label such as Ba1 counts that element's sites, in the structure's order.", "The formation energy is relative to bcc Ba, antiferromagnetic bcc Cr and N₂ molecules.", "Our list of phases has no other structure of this formula, so none was compared.", "Its gap is called direct or indirect in the zone of the magnetic cell, which is twice as large as the crystal's primitive cell and folds its bands.", "r²SCAN can choose the wrong magnetic order, or give one to a crystal that really has none.", "r²SCAN puts the magnetic metals Cr, Fe and Co too low in energy beside many of their compounds, so this crystal's energy above the hull may be too high."], "caution": "Some of these results are doubtful; see the notes after them.", "structure": {"cell": {"a": 20.214, "b": 5.61, "c": 8, "beta": 106.86}, "sites": [["Ba", "4i", 0.0989, 0, 0.4446], ["Ba", "4i", 0.1675, 0, 0.9664], ["Ba", "4i", 0.2995, 0, 0.6988], ["Ba", "4i", 0.4687, 0, 0.2273], ["Cr", "2a", 0, 0, 0], ["Cr", "4i", 0.3132, 0, 0.2994], ["N", "4i", 0.023, 0, 0.8025], ["N", "4i", 0.233, 0, 0.3332], ["N", "4i", 0.3192, 0, 0.0918], ["N", "4i", 0.387, 0, 0.4745]], "relaxed_in": "r²SCAN", "before_relaxation": {"source": "a guess, made by putting other elements into a known structure and scaling its cell", "space_group": "C2/m", "cell": {"a": 20.13, "b": 5.71, "c": 7.996, "beta": 106.43}, "sites": [["Ba", "4i", 0.1003, 0, 0.4453], ["Ba", "4i", 0.1673, 0, 0.9692], ["Ba", "4i", 0.2987, 0, 0.6953], ["Ba", "4i", 0.471, 0, 0.2261], ["Cr", "2a", 0, 0, 0], ["Cr", "4i", 0.3147, 0, 0.2982], ["N", "4i", 0.0218, 0, 0.8047], ["N", "4i", 0.2323, 0, 0.333], ["N", "4i", 0.3214, 0, 0.0879], ["N", "4i", 0.3895, 0, 0.4778]]}}, "values": {"formation_energy_eV_per_atom": -0.84, "energy_above_hull_meV_per_atom": 83, "cohesive_energy_eV_per_atom": 4.27, "band_gap_eV": 0.22, "gap_is_direct": false, "least_direct_gap_eV": 0.31, "density_g_per_cm3": 5.23, "volume_Å3_per_atom": 22.85, "magnetic_order": "antiferromagnetic", "kind_of_order_is_decided_in_this_method": true, "net_moment_μB_per_formula_unit": 0.0, "dimensions_of_bonding": 3, "is_polar": false, "nearest_neighbours_Å": {"Cr–N": 1.7, "Ba–N": 2.67}, "neighbours": {"Ba1": "5 N (4 at 2.67 to 3.09 and 1 at 3.62 Å) and 3 Cr (1 at 3.54 and 2 at 3.62 Å)", "Ba2": "5 N at 2.83 to 2.94 Å", "Ba3": "5 N at 2.84 to 3.05 Å", "Ba4": "5 N at 2.82 to 3.19 Å", "Cr1": "2 N at 1.77 Å (180° apart)", "Cr2": "3 N (1 at 1.70 and 2 at 1.72 Å) [CrN₃ trigonal plane]", "N1": "1 Cr at 1.77 Å and 5 Ba (4 at 2.67 to 2.83 and 1 at 3.62 Å)", "N2, N3 and N4": "1 Cr at 1.70 to 1.72 Å and 5 Ba at 2.84 to 3.19 Å"}, "shortest_distances_of_other_pairs_Å": {"Ba–Cr": 3.29, "Ba–Ba": 3.8}, "lowest_mixture_of_other_formulas": [{"formula": "Ba3CrN3", "space_group": "P6_3/m", "share_of_atoms": 0.983, "formation_energy_eV_per_atom": -0.94, "structure_is_from": "the Materials Project"}, {"formula": "Cr", "share_of_atoms": 0.018}], "energy_above_that_mixture_meV_per_atom": 83}, "notes_on_the_results": {"notes": ["Through its 5 N, Ba1 shares edges with 7 Ba, and corners with 6 Ba (Ba–N–Ba 75 to 161°) and 5 Cr. Through their 5 N, Ba2 and Ba3 each share edges with 6 Ba and 1 Cr, and corners with 8 Ba (Ba–N–Ba 75 to 179°) and 3 Cr. Through its 5 N, Ba4 shares edges with 7 Ba and 1 Cr, and corners with 6 Ba (Ba–N–Ba 97 to 178°) and 3 Cr. Through its 2 N, Cr1 shares corners with 10 Ba. Through its 3 N, Cr2 shares edges with 3 Ba, and corners with 9 Ba.", "In its magnetic order, a distortion strains the crystal by up to 0.5% and shifts atoms by up to 0.03 Å, which is averaged out in the structure that is given.", "Calculated moments can open a gap as narrow as this crystal's in one that is really a metal, as r²SCAN's do in TaSe₂, though a real gap may also be wider."]}, "run_times": {"relaxation_and_ground_state": ["The learned potential PET-OMat, first guess at the structure, which DFT may not use (19 atoms): 10 s on 4 vCPUs (AMD EPYC).", "r²SCAN single point (19 atoms, 24 k-points, spin-polarised): 29 s on 4 vCPUs (AMD EPYC).", "r²SCAN single point, 21 runs: from 9 s (19 atoms, 80 k-points, light settings) to 83 s (38 atoms, 120 k-points, spin-polarised) on 16 vCPUs (AMD EPYC), summing to 9.7 min.", "r²SCAN relaxation, 2 runs (spin-polarised, 6 steps): 42 s (38 atoms, 3×3×3 k-mesh) and 54 s (19 atoms, 120 k-points) on 16 vCPUs (AMD EPYC).", "r²SCAN single point with band energies, 3 runs (38 atoms, 120 k-points, spin-polarised): from 94 s (bands at 30 k-points) to 3.4 min (bands at 126 k-points) on 16 vCPUs (AMD EPYC), summing to 8.0 min.", "Together these used 5.2 vCPU-hours."]}}